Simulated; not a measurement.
{"material": "NiSi", "structure_type": "space group Pmmn", "space_group": "Pmmn (59)", "method": "Plane-wave PAW DFT, on a perfect, fully ordered crystal. r²SCAN, PBEsol and RPBE each relaxed it at 0 K within its space group, and searched its primitive cell for a lower electronic or magnetic state. Each keeps its own lattice. The main method is r²SCAN, whose lattice and moments any further method takes, with no such search. Spin–orbit coupling is left out unless it's named. Each film or square line is a flawless single crystal at 295 K, with the bulk's bands, and with walls that are assumed to scatter every electron diffusely. Grain boundaries, liners, surface states and confinement are left out, so the narrowest widths only show that model's limit. It's solved in the relaxation-time approximation, in which each state takes the transport time of the nearest patch of the Fermi surface in the bulk's full Boltzmann solution for scattering by phonons. A mean is over 192 evenly spread orientations, as for long grains in series.", "lab_check": "This model passed its lab check on elemental metals' films. With diffuse faces the main method differed from 16 measured rises in resistivity of thin single-crystal films, of 6 elemental metals and nearly all from one laboratory, by 39% on average (12 too low), where our limit for passing is 50%, and gave about half of the one magnet's. It differed from 12 less certain values by a factor of 1.5 on average. An earlier study of this model missed a stricter limit on more films. Lines are unchecked. No compound has a firm check.", "conventional_cell_by_method": {"r²SCAN": {"a_A": 2.9519, "b_A": 3.2825, "c_A": 4.6689}, "PBEsol": {"a_A": 2.9514, "b_A": 3.276, "c_A": 4.6738}, "RPBE": {"a_A": 3.0454, "b_A": 3.3078, "c_A": 4.7445}}, "primitive_cell_in_r²SCAN": {"vectors_A": [[2.9519, 0.0, 0.0], [0.0, 3.2825, 0.0], [0.0, 0.0, 4.6689]], "fractional_sites": [["Ni", 0.0, 0.0, 0.1568], ["Ni", 0.5, 0.5, 0.8432], ["Si", 0.0, 0.0, 0.6566], ["Si", 0.5, 0.5, 0.3434]]}, "largest_difference_from_a_fuller_solution_on_the_Cartesian_axes_at_5_to_20_nm_percent": {"r²SCAN": 2.7, "PBEsol": 2.7, "RPBE": 3.0}, "widths_nm": [2, 3, 4, 5, 7, 10, 15, 20, 30, 50], "mean_resistivity_uohm_cm": {"r²SCAN": {"bulk": 9.61, "film": [38.5, 30.1, 25.5, 22.6, 19.2, 16.5, 14.2, 13.0, 11.8, 10.9], "line": [77.5, 55.3, 44.0, 37.2, 29.4, 23.4, 18.7, 16.4, 14.0, 12.2]}, "PBEsol": {"bulk": 9.56, "film": [37.6, 29.3, 24.9, 22.2, 18.8, 16.2, 14.0, 12.9, 11.7, 10.8], "line": [75.0, 53.6, 42.7, 36.2, 28.6, 22.9, 18.3, 16.1, 13.8, 12.0]}, "RPBE": {"bulk": 10.8, "film": [39.2, 30.8, 26.3, 23.5, 20.1, 17.4, 15.2, 14.0, 12.9, 12.0], "line": [76.2, 54.8, 43.9, 37.4, 29.8, 24.0, 19.5, 17.2, 15.0, 13.2]}}, "least_and_most_of_the_orientations_tried_in_r²SCAN_uohm_cm": {"film": {"5 nm": [12.6, 26.9], "10 nm": [9.96, 18.9], "20 nm": [8.49, 14.8]}, "line": {"5 nm": [19.7, 43.1], "10 nm": [13.5, 26.4], "20 nm": [10.3, 18.3]}}, "by_top_face_in_r²SCAN_uohm_cm": {"(001), with the current along [100]": {"film": {"5 nm": 20.8, "10 nm": 16.5, "20 nm": 13.9}, "line": {"5 nm": 35.6, "10 nm": 23.8, "20 nm": 17.5}}, "(001), with the current at right angles to [100]": {"film": {"5 nm": 23.3, "10 nm": 17.6, "20 nm": 14.3}, "line": {"5 nm": 41.5, "10 nm": 25.9, "20 nm": 17.9}}, "(100), with the current along [010]": {"film": {"5 nm": 21.7, "10 nm": 16.7, "20 nm": 13.8}, "line": {"5 nm": 41.6, "10 nm": 25.9, "20 nm": 18.0}}, "(100), with the current at right angles to [010]": {"film": {"5 nm": 12.6, "10 nm": 9.96, "20 nm": 8.49}, "line": {"5 nm": 19.7, "10 nm": 13.5, "20 nm": 10.3}}, "(010), with the current along [100]": {"film": {"5 nm": 23.5, "10 nm": 17.8, "20 nm": 14.5}, "line": {"5 nm": 35.5, "10 nm": 23.8, "20 nm": 17.4}}, "(010), with the current at right angles to [100]": {"film": {"5 nm": 13.6, "10 nm": 10.5, "20 nm": 8.78}, "line": {"5 nm": 19.7, "10 nm": 13.5, "20 nm": 10.3}}, "(110), with the current along [1-10]": {"film": {"5 nm": 24.2, "10 nm": 18.1, "20 nm": 14.6}, "line": {"5 nm": 37.0, "10 nm": 24.3, "20 nm": 17.6}}, "(110), with the current at right angles to [1-10]": {"film": {"5 nm": 13.6, "10 nm": 10.5, "20 nm": 8.74}, "line": {"5 nm": 19.8, "10 nm": 13.6, "20 nm": 10.3}}, "(101), with the current along [010]": {"film": {"5 nm": 26.9, "10 nm": 18.9, "20 nm": 14.6}, "line": {"5 nm": 42.1, "10 nm": 26.3, "20 nm": 18.2}}, "(101), with the current at right angles to [010]": {"film": {"5 nm": 22.0, "10 nm": 15.4, "20 nm": 11.8}, "line": {"5 nm": 31.7, "10 nm": 20.0, "20 nm": 14.0}}, "(011), with the current along [100]": {"film": {"5 nm": 24.6, "10 nm": 18.2, "20 nm": 14.7}, "line": {"5 nm": 35.8, "10 nm": 24.0, "20 nm": 17.6}}, "(011), with the current at right angles to [100]": {"film": {"5 nm": 22.6, "10 nm": 15.8, "20 nm": 12.1}, "line": {"5 nm": 32.5, "10 nm": 20.4, "20 nm": 14.2}}, "(111), with the current along [1-10]": {"film": {"5 nm": 24.4, "10 nm": 18.1, "20 nm": 14.6}, "line": {"5 nm": 37.2, "10 nm": 24.4, "20 nm": 17.7}}, "(111), with the current at right angles to [1-10]": {"film": {"5 nm": 19.2, "10 nm": 13.8, "20 nm": 10.8}, "line": {"5 nm": 28.8, "10 nm": 18.3, "20 nm": 12.9}}}, "mean_resistivity_of_a_10_nm_line": {"range_across_methods_as_percent_of_their_mean": 4.9, "over_copper's_in_the_same_functional": {"r²SCAN": 2.88, "PBEsol": 2.85, "RPBE": 2.77}}, "mean_resistivity_of_a_5_nm_line": {"range_across_methods_as_percent_of_their_mean": 3.2, "over_copper's_in_the_same_functional": {"r²SCAN": 2.57, "PBEsol": 2.52, "RPBE": 2.42}}, "run_times": ["r²SCAN relaxation of the crystal, with a search for lower electronic states, in the DFT code (4 atoms): 127 s on 32 vCPUs (AMD EPYC).", "PBEsol relaxation of the crystal, with a search for lower electronic states, in the DFT code (4 atoms): 41 s on 32 vCPUs (AMD EPYC).", "RPBE relaxation of the crystal, with a search for lower electronic states, in the DFT code (4 atoms): 33 s on 32 vCPUs (AMD EPYC).", "r²SCAN phonons and phonon-limited resistivity, in the DFT code (4 atoms): 73 s on one H100.", "PBEsol phonons and phonon-limited resistivity, in the DFT code (4 atoms): 579 s on 32 vCPUs (Intel Xeon).", "RPBE phonons and phonon-limited resistivity, in the DFT code (4 atoms): 60 s on one H100."]}